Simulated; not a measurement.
{"what": "The passage of one Ta atom through monolayer 1H-MoS₂ with Re in place of one Mo.", "series": ["Metals through monolayer 1H-MoS₂ with Re in place of one Mo (the metal changes)", "Ta through openings in monolayer 1H-MoS₂ (the opening changes)"], "method": "Plane-wave PAW DFT in our DFT code, with a smooth cutoff about 450 eV, Gaussian smearing of 0.01 eV, a dipole correction and a search for lower electronic states at each minimum and top. Structures, and every value that names no other method, are from r²SCAN+rVV10 on Γ alone, at its own lattice constant. The values of HSE06+rVV10, rev-vdW-DF2, RPBE are single points at those structures, and not their own minima or saddles. HSE06's rVV10 has our DFT code's own fitted damping. RPBE has no dispersion. Each value under energies includes the change that r²SCAN+rVV10 gave on a Γ-centred 3×3 k-mesh. The periodic cell is neutral, with one guest, and the sheet free-standing, with no substrate, metal film or field. Energies are static, with no zero-point or thermal terms, and with collinear spin and no spin–orbit coupling.", "search": "The learned potential PET-MAD-S 1.6 proposed the structures: it dropped the atom on up to ten spots of each face (or of one, where they're alike) and put it at 16 random places in the sheet, all within 2.4 Å of the defect's middle, and relaxed 9 ways through, of which 2 had their minima relaxed in DFT. The minima and tops given here were then relaxed in r²SCAN+rVV10, with every atom free and the cell fixed, the tops by a climbing elastic band. The atom was also dropped into the widest channel in r²SCAN+rVV10 itself. The path is the lowest over all those hops, which may be joined through copies by symmetry. Hops that looked far lower than the highest weren't climbed. No path was tried on which the atom stays behind in place of one of the sheet's, so a lower route may exist.", "lab_check": "The barriers are unchecked, as we found no measured one for a metal's passage through a known opening. Against related measurements, mostly on supported sheets or bulk crystals, r²SCAN+rVV10 missed two of our marks. Taking a top under the free atom's energy plus 0.3 eV as passable, it gave 4 of 5 reported outcomes (3 of them inferred with DFT's help), but not the only one that was blocked, Au at bilayer silica. For K on graphene it gave a binding 46% (0.46 eV) stronger, and a height just over 7% lower, than those on graphite, against marks of 25% and 7%. It met our marks on 6 bond lengths in graphene's holes (1.2% off on average; 4 are EXAFS fits of N-doped carbon powders) and on adatoms' sites and magnetism (5 of 6 right, but not Co's site).", "known_errors": "The search can miss a lower path or minimum. A second one, with other random starts and twice the effort, moved 5 of 58 random cases' barriers by over 0.1 eV: one down by 0.4 eV (53%), and four up by 8 to 14%. Another learned potential led DFT to a barrier over 0.1 eV lower in 2 of 27 (by 4 to 5%), and to such a deeper minimum in 1 of 28 (by 7% of its binding). Cells about twice as large moved 10 barriers by 0.05 eV on average (1.5% of their mean, but 45% of the smallest), and their binding energies by up to 7%, though the cases that depend most on the k-mesh weren't among them. In 4 cases VASP, on the same structures, differed by up to 0.02 eV in the barrier (at most 8%) and up to 0.13 eV in the binding energy (29% of that one).", "definitions": "A minimum counts if the guest has pulled none of the sheet's atoms from its place and lies within 3.2 Å of the defect's axis, or else only where no other was found. A landing is the lowest such one that an atom dropped from that side relaxed into, which can lie within the sheet, or at which the proposed paths stopped at over 2.1 Å from the middle on that side, if the way from there has the same top. A barrier is the path's top over that landing, so it leaves out the energy to get away again afterwards. The binding energy is the free atom's and the empty sheet's, less that of the deepest minimum that counts, which needn't lie on the path. A height is over the sheet's middle plane, as that lies about the atom. The solid metal is bcc Ta.", "empty_sheet": {"cell": "Mo26S54Re1", "unstrained_lattice_constant_A": 3.172, "faces_are_alike": true, "widest_straight_channel_radius_to_the_nuclei_A": 1.83, "cell_moment_muB": {"r²SCAN+rVV10": 1.0, "HSE06+rVV10": 1.0, "rev-vdW-DF2": 1.0, "RPBE": 1.0}, "about_the_moments": "On the finer k-mesh r²SCAN+rVV10 gives the cell 0.78 μB, so these moments, and the splitting of any levels, come partly from the coarser one.", "highest_filled_and_lowest_empty_level_from_the_upper_vacuum_eV": {"r²SCAN+rVV10": [-4.59, -4.41], "HSE06+rVV10": [-4.72, -4.29]}, "about": "This is the lowest form that was found from starts near the plain cut. One whose atoms have hopped to other sites could be lower.", "largest_move_as_the_opening_relaxed_A": 0.03}, "free_atom_moment_muB": {"r²SCAN+rVV10": 3.0, "HSE06+rVV10": 3.0, "rev-vdW-DF2": 3.0, "RPBE": 3.0}, "energies": {"barrier_from_above_eV": {"r²SCAN+rVV10": 2.86, "HSE06+rVV10": 2.31, "rev-vdW-DF2": 2.84, "RPBE": 3.05}, "binding_energy_eV": {"r²SCAN+rVV10": 6.08, "HSE06+rVV10": 6.12, "rev-vdW-DF2": 6.0, "RPBE": 5.13}, "top_over_the_free_atom_eV": {"r²SCAN+rVV10": -3.22, "HSE06+rVV10": -3.81, "rev-vdW-DF2": -3.16, "RPBE": -2.08}, "deepest_minimum_over_the_solid_metal_eV": {"r²SCAN+rVV10": 2.23}, "top_over_the_solid_metal_eV": {"r²SCAN+rVV10": 5.09}, "deepest_minimum_over_an_adatom_on_the_perfect_sheet_eV": {"r²SCAN+rVV10": -2.96, "HSE06+rVV10": -3.2, "rev-vdW-DF2": -2.83, "RPBE": -2.82}, "top_over_an_adatom_on_the_perfect_sheet_eV": {"r²SCAN+rVV10": -0.1, "HSE06+rVV10": -0.88, "rev-vdW-DF2": 0.0, "RPBE": 0.23}}, "rates": {"about": "log₁₀ of the passages a second of an atom at the upper landing, by Arrhenius's law with an assumed, and not calculated, attempt frequency of 10¹³ per second. It leaves out getting away on the far side, and the atom's leaving by easier ways.", "at_100_C": {"r²SCAN+rVV10": -25.6, "HSE06+rVV10": -18.2, "rev-vdW-DF2": -25.4, "RPBE": -28.2, "spread_in_decades": 10.0}, "at_400_C": {"r²SCAN+rVV10": -8.4, "HSE06+rVV10": -4.3, "rev-vdW-DF2": -8.3, "RPBE": -9.8, "spread_in_decades": 5.5}}, "top_of_the_path": {"nearest_neighbours_A": {"S": [2.31, 2.36, 2.43, 2.61, 2.92], "Re": [2.52], "Mo": [2.63, 2.88, 3.26]}, "guest_hirshfeld_moment_muB": 0.0, "guest_bader_charge_e": 1.62, "sheet_bonds_opened": ["Mo–Re from 3.18 to 4.88 Å", "Mo–Re from 3.18 to 4.71 Å", "Re–S from 2.38 to 4.55 Å", "Re–S from 2.38 to 3.48 Å"], "sheet_bonds_made": ["Re–S from 3.99 to 2.47 Å", "Re–S from 3.99 to 2.59 Å"], "largest_move_of_a_sheet_atom_A": 1.51, "cell_moment_muB": {"r²SCAN+rVV10": 0.0, "HSE06+rVV10": 0.0, "rev-vdW-DF2": 0.0, "RPBE": 0.0}, "highest_filled_and_lowest_empty_level_from_the_upper_vacuum_eV": {"r²SCAN+rVV10": [-5.5, -4.89], "HSE06+rVV10": [-5.82, -4.76]}, "energy_of_bending_the_sheet_alone_eV": 7.38}, "lower_minimum_with_an_atom_of_the_sheet_out_of_its_place": {"under_the_deepest_that_counts_eV": 0.55, "from_the_axis_A": 1.62, "nearest_neighbours_A": {"S": [2.18, 2.54, 2.55], "Mo": [2.68, 3.05], "Re": [2.69]}, "sheet_bonds_opened": ["Re–S from 2.38 to 4.55 Å", "Mo–S from 2.41 to 4.53 Å", "Mo–S from 2.41 to 4.04 Å"]}, "structures": {"about": "Cartesian positions in Å, from r²SCAN+rVV10, of the guest and of 24 of the sheet's atoms about its way.", "cell": [[14.276, 8.242, 0.0], [-14.276, 8.242, 0.0], [0.0, 0.0, 17.0]], "empty": ["Mo 3.18 0.01 0.00", "S -3.18 1.84 1.56", "S -3.18 1.84 -1.56", "Re 0.00 0.00 0.00", "S 1.57 -0.91 1.54", "S 1.57 -0.91 -1.54", "Mo -1.60 2.75 0.00", "S 0.00 1.81 1.54", "S 0.00 1.81 -1.54", "Mo 1.60 2.75 0.00", "S 3.18 1.84 1.56", "S 3.18 1.84 -1.56", "Mo -1.58 -2.76 0.00", "S 0.00 -3.67 1.56", "S 0.00 -3.67 -1.56", "Mo 1.58 -2.76 0.00", "S 3.17 -3.66 1.56", "S 3.17 -3.66 -1.56", "S -3.17 -3.66 1.56", "S -3.17 -3.66 -1.56", "S -4.76 -0.91 1.56", "Mo -3.18 0.01 0.00", "S -1.57 -0.91 1.54", "S -1.57 -0.91 -1.54"], "top_of_the_path": ["Ta -0.27 -0.99 0.88", "Mo 3.60 -0.22 -0.15", "S -3.24 1.88 1.64", "S -3.18 1.74 -1.47", "Re 1.33 0.71 -0.07", "S 2.05 -1.03 1.59", "S 1.81 -1.02 -1.58", "Mo -1.67 2.77 0.04", "S -0.03 1.84 1.56", "S -0.03 1.94 -1.55", "Mo 1.48 3.16 -0.05", "S 3.03 1.78 1.38", "S 3.08 1.82 -1.62", "Mo -1.95 -2.89 0.20", "S -0.03 -3.47 1.66", "S -0.12 -3.56 -1.38", "Mo 1.77 -2.84 0.03", "S 3.34 -3.73 1.55", "S 3.23 -3.74 -1.63", "S -3.47 -3.84 1.70", "S -3.31 -3.70 -1.54", "S -4.98 -0.97 1.62", "Mo -3.32 -0.02 0.21", "S -2.20 -1.11 2.15", "S -1.55 -0.94 -1.11"]}, "run_times": ["relaxation with r²SCAN+rVV10 in our DFT code (3 atoms): 6 s on 8 vCPUs (AMD EPYC).", "starting structures, relaxed by the learned potential PET-MAD-S 1.6 (81 atoms): 41 s on 4 vCPUs (AMD EPYC).", "r²SCAN+rVV10 relaxations in our DFT code, with searches for lower electronic states, 21 runs (81 to 82 atoms): 72 to 2,105 s each on 16 vCPUs (AMD EPYC, AMD EPYC 9755, Intel Xeon).", "a search for resting places and paths, by the learned potential PET-MAD-S 1.6 (82 atoms): 2,727 s on 8 vCPUs (AMD EPYC).", "r²SCAN+rVV10 climbing elastic band in our DFT code, with a search for lower electronic states at its top, 7 runs (82 atoms): 960 to 6,518 s each on 16 vCPUs (Intel Xeon).", "single points in our DFT code, with searches for lower electronic states, by r²SCAN+rVV10, rev-vdW-DF2, RPBE, 4 runs (1 to 82 atoms): 84 to 860 s each on 16 vCPUs (AMD EPYC, Intel Xeon).", "HSE06+rVV10 single point in our DFT code, started from r²SCAN+rVV10's, with searches for lower electronic states, 2 runs (82 atoms): 2,023 to 3,168 s each on 16 vCPUs (Intel Xeon).", "single points in our DFT code, with searches for lower electronic states, by r²SCAN+rVV10 (81 atoms): 1,073 s on 16 vCPUs (Intel Xeon).", "HSE06+rVV10 single point in our DFT code, started from r²SCAN+rVV10's, with searches for lower electronic states, 2 runs (1 to 81 atoms): 16 to 29 s each on one H200.", "r²SCAN+rVV10 relaxation of the solid metal in our DFT code (1 atoms): 20 s on 8 vCPUs (AMD EPYC)."]}